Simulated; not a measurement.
{"formula": "BaCuF4", "space_group": "I4/mcm", "property": "altermagnetism and spin splitting", "method": {"name": "r²SCAN+U (U = 3 eV on Cu)", "program": "dft", "known_error": "Its classing of a given order agreed with a second analysis for all 137 antiferromagnets in our tests, so it is as sure as the calculated order and structure."}, "notes": ["These values belong to the calculated collinear order, which may well not be the real one, and another order would have others.", "The remaining notes are on the crystal's structure and ground state.", "In our tests on five chlorides and bromides, the gap in r²SCAN with a U was up to 1.5 eV too narrow. We have tested no fluoride, whose gap may be several eV too narrow.", "r²SCAN+U can choose the wrong magnetic order, or give one to a crystal that really has none."], "caution": "Some of these results are doubtful; see the notes after them.", "values": {"is_altermagnet": false, "largest_spin_moment_within_a_sphere_μB": 0.78, "best_other_order_less_best_altermagnet_meV_per_magnetic_atom": -0.4}, "structure": {"cell": {"a": 5.977, "c": 10.983}, "sites": [["Ba", "4a", 0, 0, 0.25], ["Cu", "4d", 0, 0.5, 0], ["F", "16l", 0.1604, 0.6604, 0.1199]], "relaxed_in": "r²SCAN+U (U = 3 eV on Cu)", "starting_structure": "a calculated one from the Alexandria database"}, "ground_state": {"method": "r²SCAN+U", "program": "dft", "energy_above_hull_meV_per_atom": 28, "magnetic_order": "antiferromagnetic", "kind_of_order_is_decided_in_this_method": false}, "notes_on_the_results": {"notes": ["In the calculated order, spins are parallel out to 4.23 Å, and opposed in all of the Cu–Cu pairs at 5.49 Å and in none at 5.98 Å. The real crystal's pattern can be another.", "It isn't an altermagnet, since a translation takes one spin's atoms to the other's, which makes the two spins' bands the same at every k-point. Of the orders that were searched, the best altermagnet lies within 0.5 meV per Cu of it, which is too close to rank. That compares the best order of each sort on the structure and k-points of the search's rougher runs, and so leaves out what each gains by relaxing.", "The remaining notes are on the crystal's structure and ground state.", "The crystal lies 28 meV per atom above another structure of this formula, a measured one (COD 1534092) in space group Cmc2_1.", "The magnetic order is undecided, since the lowest states are too close to rank with confidence.", "The gap depends on the order: in r²SCAN+U and on the same k-points, another state, with a net moment of 1.0 μB per formula unit, has a gap that is 0.13 eV narrower."]}}